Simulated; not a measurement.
{"formula": "C22H32N2O11", "space_group": "P1", "property": "relaxed structure and formation energy", "method": {"name": "r²SCAN+rVV10", "program": "dft", "known_error": "On molecular and organic crystals with hydrogen in our tests, none with a Hubbard U, it put 14 formation energies 0.1 eV per atom below their measured enthalpies, and made volumes 5% too small, on average. Its competing phases and elements may have used any of our builds. Put on one zero, their energies agreed within 0.13 meV per atom in nine of ten, but about one magnetic run in fifty ended in another state."}, "notes": ["The hull is built from a list of measured and predicted phases of these elements, in the same method. Most of those were relaxed by a learned potential and then loosely by DFT, which in a few left the potential's cell as it was.", "The formation energy leaves out zero-point energy, which matters with so much hydrogen, and in our tests those of compounds rich in N–H bonds lay 0.06 to 0.19 eV per atom below their measured enthalpies.", "The cohesive energy is relative to free atoms, and not to free molecules.", "An organic compound can lie far above the hull and still keep, since its bonds change only over high barriers.", "The groups are judged by their atoms' distances, and leave out bonds to metals.", "A label such as C1 counts that element's sites, in the structure's order.", "The formation energy is relative to graphite, H₂ molecules, O₂ molecules and N₂ molecules.", "Our list of phases has no other structure of this formula, so none was compared.", "In a crystal of molecules, the gap in r²SCAN+rVV10 was typically 35 to 45% narrower than by G₀W₀ in our tests."], "structure": {"cell": {"a": 6, "b": 7.956, "c": 12.275, "alpha": 82.41, "beta": 84.38, "gamma": 89.57}, "sites": [["C", "1a", 0, 0, 0], ["C", "1a", 0.0037, 0.5692, 0.4971], ["C", "1a", 0.0084, 0.1454, 0.8141], ["C", "1a", 0.0089, 0.6631, 0.6849], ["C", "1a", 0.1095, 0.9548, 0.1061], ["C", "1a", 0.1093, 0.1054, 0.9116], ["C", "1a", 0.1114, 0.5761, 0.6024], ["C", "1a", 0.1133, 0.6746, 0.7799], ["C", "1a", 0.1466, 0.7647, 0.1236], ["C", "1a", 0.3195, 0.5001, 0.6157], ["C", "1a", 0.3194, 0.5977, 0.7932], ["C", "1a", 0.3521, 0.0185, 0.5732], ["C", "1a", 0.4229, 0.5103, 0.7112], ["C", "1a", 0.4386, 0.0552, 0.4517], ["C", "1a", 0.4739, 0.3288, 0.1397], ["C", "1a", 0.6601, 0.9645, 0.4279], ["C", "1a", 0.6942, 0.4278, 0.1168], ["C", "1a", 0.6885, 0.9732, 0.8927], ["C", "1a", 0.7855, 0.4353, -0.0037], ["C", "1a", 0.7883, 0.935, 0.9905], ["C", "1a", 0.7989, 0.0785, 0.8045], ["C", "1a", 0.9773, 0.3869, 0.4742], ["H", "1a", 0.0351, 0.7453, 0.8429], ["H", "1a", 0.0725, 0.6555, 0.3397], ["H", "1a", 0.0913, 0.2313, 0.7466], ["H", "1a", 0.1135, 0.0426, 0.4055], ["H", "1a", 0.185, 0.0707, 0.5879], ["H", "1a", 0.2709, 0.1599, 0.9201], ["H", "1a", 0.2718, 0.0191, 0.0986], ["H", "1a", 0.2611, 0.8718, 0.3888], ["H", "1a", 0.3099, 0.573, 0.072], ["H", "1a", 0.3151, 0.0532, 0.3005], ["H", "1a", 0.3435, 0.8823, 0.6006], ["H", "1a", 0.4029, 0.4346, 0.5511], ["H", "1a", 0.3988, 0.6071, 0.8677], ["H", "1a", 0.4143, 0.4988, 0.36], ["H", "1a", 0.4659, 0.1913, 0.4278], ["H", "1a", 0.463, 0.0759, 0.6231], ["H", "1a", 0.5841, 0.4503, 0.7209], ["H", "1a", 0.5251, 0.9206, 0.8858], ["H", "1a", 0.604, 0.6274, 0.3539], ["H", "1a", 0.6675, 0.555, 0.1391], ["H", "1a", 0.6836, 0.5207, 0.9451], ["H", "1a", 0.7003, 0.855, 0.0597], ["H", "1a", 0.7217, 0.1101, 0.7284], ["H", "1a", 0.7839, 0.3107, 0.9688], ["H", "1a", 0.8046, 0.3727, 0.2693], ["H", "1a", 0.8199, 0.1772, 0.5195], ["H", "1a", 0.8523, 0.2138, 0.1927], ["H", "1a", 0.8364, 0.6255, 0.5043], ["H", "1a", 0.8499, 0.7256, 0.6732], ["H", "1a", 0.8872, 0.9107, 0.2379], ["H", "1a", 0.9571, 0.4833, 0.9835], ["H", "1a", 1.0159, 0.3849, 0.1688], ["O", "1a", 0.0319, 0.6736, 0.1965], ["O", "1a", 0.0839, 0.334, 0.3958], ["O", "1a", 0.142, 0.6584, 0.4082], ["O", "1a", 0.2997, 0.7101, 0.0547], ["O", "1a", 0.3051, 0.4005, 0.0978], ["O", "1a", 0.4744, 0.1851, 0.1924], ["O", "1a", 0.5762, 0.5085, 0.3482], ["O", "1a", 0.6685, 0.8514, 0.3662], ["O", "1a", 0.8222, 0.0121, 0.4757], ["O", "1a", 0.8336, 0.296, 0.5452], ["O", "1a", 0.9814, 0.0043, 0.1996], ["N", "1a", 0.2721, 0.0021, 0.3816], ["N", "1a", 0.8532, 0.3441, 0.1915]], "relaxed_in": "r²SCAN+rVV10", "before_relaxation": {"source": "a measured one from the Crystallography Open Database", "space_group": "P1", "cell": {"a": 6.019, "b": 8.228, "c": 12.581, "alpha": 82.55, "beta": 86, "gamma": 89.75}, "sites": [["C", "1a", 0, 0, 0], ["C", "1a", 0.0001, 0.5748, 0.5031], ["C", "1a", 0.0097, 0.1427, 0.82], ["C", "1a", 0.0127, 0.6623, 0.6872], ["C", "1a", 0.1048, 0.9587, 0.1062], ["C", "1a", 0.1083, 0.104, 0.9165], ["C", "1a", 0.1098, 0.5786, 0.6075], ["C", "1a", 0.1198, 0.6718, 0.7803], ["C", "1a", 0.1396, 0.7755, 0.1286], ["C", "1a", 0.3133, 0.5027, 0.6228], ["C", "1a", 0.317, 0.5973, 0.7947], ["C", "1a", 0.3592, 0.0127, 0.5702], ["C", "1a", 0.4163, 0.5117, 0.7162], ["C", "1a", 0.4343, 0.0608, 0.4532], ["C", "1a", 0.4675, 0.3419, 0.1481], ["C", "1a", 0.659, 0.9821, 0.4252], ["C", "1a", 0.6902, 0.43, 0.1211], ["C", "1a", 0.6973, 0.9749, 0.8883], ["C", "1a", 0.7721, 0.4235, 0.0051], ["C", "1a", 0.7944, 0.9372, 0.9847], ["C", "1a", 0.8075, 0.0787, 0.8066], ["C", "1a", 0.9794, 0.4014, 0.4758], ["H", "1a", 0.0552, 0.7299, 0.8331], ["H", "1a", 0.0654, 0.6773, 0.3641], ["H", "1a", 0.0822, 0.2126, 0.7644], ["H", "1a", 0.1324, 0.0408, 0.4067], ["H", "1a", 0.2108, 0.0518, 0.5838], ["H", "1a", 0.2471, 0.1476, 0.9254], ["H", "1a", 0.2508, 0.0126, 0.1004], ["H", "1a", 0.271, 0.9029, 0.3835], ["H", "1a", 0.2886, 0.6184, 0.075], ["H", "1a", 0.2979, 0.0599, 0.3161], ["H", "1a", 0.3612, 0.8955, 0.5867], ["H", "1a", 0.3801, 0.4458, 0.57], ["H", "1a", 0.3872, 0.6033, 0.8576], ["H", "1a", 0.4387, 0.5118, 0.3707], ["H", "1a", 0.4517, 0.1802, 0.4398], ["H", "1a", 0.4581, 0.0602, 0.6144], ["H", "1a", 0.5524, 0.4603, 0.7266], ["H", "1a", 0.5593, 0.9309, 0.8785], ["H", "1a", 0.6019, 0.6422, 0.3335], ["H", "1a", 0.672, 0.5449, 0.1327], ["H", "1a", 0.6776, 0.4894, 0.9586], ["H", "1a", 0.7199, 0.8683, 0.0402], ["H", "1a", 0.7425, 0.1051, 0.7417], ["H", "1a", 0.7688, 0.3122, 0.99], ["H", "1a", 0.8216, 0.3793, 0.2605], ["H", "1a", 0.8277, 0.2199, 0.5203], ["H", "1a", 0.8453, 0.2435, 0.1974], ["H", "1a", 0.8512, 0.6228, 0.5095], ["H", "1a", 0.8752, 0.7123, 0.6783], ["H", "1a", 0.9047, 0.9366, 0.2261], ["H", "1a", 0.9219, 0.4648, 0.9932], ["H", "1a", 0.9899, 0.3862, 0.1714], ["O", "1a", 0.0275, 0.6918, 0.2001], ["O", "1a", 0.0857, 0.3557, 0.4001], ["O", "1a", 0.13, 0.6701, 0.4197], ["O", "1a", 0.2894, 0.7189, 0.0642], ["O", "1a", 0.3011, 0.4147, 0.1083], ["O", "1a", 0.4643, 0.206, 0.2009], ["O", "1a", 0.5736, 0.5296, 0.3445], ["O", "1a", 0.6634, 0.8719, 0.367], ["O", "1a", 0.8223, 0.0364, 0.4661], ["O", "1a", 0.8398, 0.3093, 0.5417], ["O", "1a", 0.9755, 0.0138, 0.1923], ["N", "1a", 0.2673, 0.0112, 0.3829], ["N", "1a", 0.853, 0.3519, 0.195]]}}, "values": {"formation_energy_eV_per_atom": -0.455, "energy_above_hull_meV_per_atom": 135, "cohesive_energy_eV_per_atom": 4.71, "band_gap_eV": 4.65, "gap_is_direct": false, "least_direct_gap_eV": 4.73, "density_g_per_cm3": 1.44, "volume_Å3_per_atom": 8.63, "magnetic_order": "none", "covalent_groups_of_non_metals_per_formula_unit": {"C8H8O3": 2, "C3H7NO2": 2, "H2O": 1}, "dimensions_of_bonding": 0, "is_polar": true, "nearest_neighbours_Å": {"H–O": 0.97, "H–N": 1.03, "C–H": 1.08, "C–O": 1.22, "C–C": 1.39}, "neighbours": {"C1 and C7": "3 C at 1.39 to 1.52 Å", "C2 and C5": "1 H at 1.09 to 1.10 Å, 1 O at 1.42 Å and 2 C at 1.51 to 1.53 Å", "C3, C4, C6, C8, C10, C11, C13, C18, C20 and C21": "1 H at 1.08 to 1.09 Å and 2 C at 1.39 to 1.40 Å (C–C–C 120°)", "C9, C15, C16 and C22": "2 O at 1.22 to 1.31 Å (124 to 125° apart) and 1 C at 1.52 to 1.53 Å", "C12 and C19": "3 H at 1.09 Å and 1 C at 1.52 Å", "C14 and C17": "1 H at 1.09 Å, 1 N at 1.48 Å and 2 C at 1.52 to 1.53 Å", "H1, H3, H5, H6, H7, H11, H12, H13, H15, H16, H17, H18, H20, H21, H22, H23, H24, H28, H29 and H31": "1 C at 1.08 to 1.10 Å", "H2, H19 and H30": "1 O at 0.97 to 0.98 Å, facing 1 O at 1.78 to 1.96 Å (O–H···O 142 to 178°)", "H4, H8, H10, H25, H27 and H32": "1 N at 1.03 Å, facing 1 O at 1.78 to 1.99 Å (N–H···O 140 to 161°)", "H9": "2 O at 1.09 and 1.37 Å (175° apart)", "H14": "1 O at 0.97 Å, facing 1 O at 2.15 Å (O–H···O 136°)", "H26": "1 O at 1.04 Å, facing 1 O at 1.48 Å (O–H···O 174°)", "O1, O2, O6, O8 and O9": "1 C at 1.22 to 1.27 Å", "O3, O4, O10 and O11": "1 H at 0.98 to 1.09 Å and 1 C at 1.30 to 1.42 Å", "O5": "1 C at 1.28 Å and 1 H at 1.37 Å", "O7": "2 H at 0.97 Å (103° apart)", "N1 and N2": "3 H at 1.03 Å and 1 C at 1.48 Å"}, "lowest_mixture_of_other_formulas": [{"formula": "H2O", "space_group": "R-3", "share_of_atoms": 0.403, "formation_energy_eV_per_atom": -1.067, "structure_is_from": "the Materials Project"}, {"formula": "C", "share_of_atoms": 0.313}, {"formula": "NH3·H2O", "space_group": "Pbca", "share_of_atoms": 0.209, "formation_energy_eV_per_atom": -0.675}, {"formula": "CH4", "space_group": "I-43m", "share_of_atoms": 0.075, "formation_energy_eV_per_atom": -0.258, "structure_is_from": "the Materials Project"}], "energy_above_that_mixture_meV_per_atom": 135}, "measured": ["Measured at 298 K: a = 6.019 Å, b = 8.228 Å, c = 12.581 Å, α = 82.55°, β = 86.00° and γ = 89.75° (Hu et al., Acta Crystallographica C, 2002; COD 2012974). The relaxed volume is 6.2% smaller. In the measured cell, the relaxed fractional coordinates put every atom but H within 0.20 Å of its measured place, and every H within 0.34 Å. A measured place of H is often rough, above all where it was found with X-rays, which hardly see H and put it too near the atom that it is bonded to."], "notes_on_the_results": {"notes": ["DFT reaches this structure both by itself and after a learned potential has taken the relaxation's first steps. No distortion of lower symmetry was looked for, except any that an order of spins or orbitals brings, so the crystal may be unstable against one.", "Its volume ends 6% smaller than in the measured structure from which it began. The calculation leaves out thermal and zero-point expansion.", "The strongest bonds, judged by their lengths, form separate C₁₁H₁₅O₅N, C₈H₈O₃, C₃H₇O₂N and H₂O groups, and the shortest contact between those is H–O at 1.48 Å. Between atoms other than H it is O–O at 2.52 Å.", "No moments survive from a start with parallel spins.", "The band gap is indirect, from the zone-boundary point k = (0.5, 0, 0.5) to the zone-boundary point k = (0, 0, 0.5). The least direct gap lies at the zone-boundary point k = (0, 0, 0.5). Here k is in the reciprocal axes of the conventional cell."]}, "run_times": {"relaxation_and_ground_state": ["The learned potential PET-MAD, first guess at the structure, which DFT may not use (67 atoms): 95 s on 4 vCPUs (AMD EPYC).", "r²SCAN+rVV10 single point, 2 runs (67 atoms, 16 k-points, spin-polarised): 22 to 23 s each on 16 vCPUs (AMD EPYC).", "r²SCAN+rVV10 relaxation, 3 runs (67 atoms): from 43 s (12 k-points, 15 steps) to 50 s (16 k-points, 13 steps) on 16 vCPUs (AMD EPYC), summing to 2.3 min.", "r²SCAN+rVV10 single point with band energies, 2 runs (67 atoms, 20 k-points): 48 s (bands at 68 k-points) and 89 s (bands at 104 k-points) on 16 vCPUs (AMD EPYC).", "Together these used 92 vCPU-minutes."]}}